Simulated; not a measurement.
{"formula": "Ga2Te5", "space_group": "I4/m", "property": "point defect", "of": {"defect": "Br on Te's site", "site": ["Te", "8h", 0.1855, 0.3303, 0]}, "method": {"name": "HSE06 supercell at one k-point, with the atoms held where r²SCAN+rVV10 left them after a search in PBEsol, and corrected for its size", "program": "VASP 6.6.1, with our DFT code for the band gap and the permittivities, and pydefect 0.10.1 for the correction", "known_error": "Twenty donors' levels were 0.13 eV from measured ones on average, but the eight deeper than 0.1 eV were 0.3 off and the worst 1.2."}, "notes": ["Only the nearest neighbours are listed, so longer bonds may be left out.", "The remaining notes are on the crystal's structure and ground state.", "Without spin–orbit coupling, a narrow gap in r²SCAN+rVV10 of a compound of Sb, Te, Hg or Tl can be too wide as well as too narrow."], "caution": "Some of these results are doubtful; see the notes after them.", "structure": {"cell": {"a": 8.004, "c": 6.862}, "sites": [["Ga", "4d", 0, 0.5, 0.25], ["Te", "2a", 0, 0, 0], ["Te", "8h", 0.1855, 0.3303, 0]], "relaxed_in": "r²SCAN+rVV10", "starting_structure": "a calculated one from the Materials Project"}, "values": {"host_band_gap_eV": 1.51, "stable_charges": [1, 0], "further_charges_may_be_stable": true, "transition_levels": [{"charges": "+1/0", "above_valence_band_eV": null, "below_conduction_band_eV": null}]}, "ground_state": {"method": "r²SCAN+rVV10", "program": "our DFT code", "energy_above_hull_meV_per_atom": 0, "magnetic_order": "none"}, "notes_on_the_results": {"notes": ["Charges from +1 to −1 were calculated, in a supercell of 56 atoms whose images lie 13.2 Å apart. There, at one mean-value k-point, away from Γ, VASP relaxed nine defect structures with PBEsol, and then, with r²SCAN+rVV10, the best at each charge that the defect held. A relaxation stops, often at its first step in the second functional, once it is predicted to gain under 4 meV more in the first or 8 meV in the second, and that gain is counted. One that runs out of steps may have up to 50 meV left. The size correction (after Kumagai and Oba) uses a static permittivity of 13 to 27 by axis. Of two sites it is on the one that is lowest at a charge of +1, by 1.31 eV in PBEsol. Its other charges were started only there, and on another site its levels may differ.", "VASP then ran HSE06 on two of the defect's structures and on the perfect cell, with the atoms held. Those are the states that were stable in r²SCAN or might become so, and the hybrid hasn't tested any other charge. The valence-band top is the perfect cell's highest level, moved by r²SCAN's step from its k-point to the true top, and the gap of 1.5 eV is HSE06's by our DFT code. These values leave out spin–orbit coupling, which narrows the ground state's gap by 0.05 eV.", "A carrier is widely spread in the hybrid. In so small a cell its exchange with itself and the size correction then make its level too deep, so that isn't settled.", "As the Fermi level rises through the gap, the defect's charge goes from +1 to 0. (+1/0) isn't settled, and came out 1.39 eV above the valence-band top and 0.12 eV below the conduction-band bottom. No negative state was found to be stable in the gap (but no starting structure put a second electron into the first one's distortion).", "Counting from the valence-band top, the study from r²SCAN+rVV10's energies, in the same gap, has (+1/0) at 1.24 eV. That study's energy at a charge of 0 isn't plain r²SCAN's, whose self-interaction tends to spread a carrier. The trapped electron's energy is taken from its orbital, as calculated in the same structure without that carrier.", "At a charge of +1, it has 2 Ga at 2.58 Å, where Te had 2 Ga at 2.64 Å and 1 Te at 3.03 Å, and lies 0.3 Å off the site. At a charge of 0, with one unpaired electron and 80% of the atoms' spin on two Te, it has 2 Ga at 2.55 Å, where Te had 2 Ga at 2.64 Å and 1 Te at 3.03 Å, and lies 0.4 Å off the site.", "At a charge of 0 a carrier has a wide orbital, which in so small a cell gains up to 0.07 eV too much by exchange with itself, so it may be bound that much less.", "The remaining notes are on the crystal's structure and ground state.", "Only estimates put some other structures of this formula higher, so one may still be lower. They rest on stored DFT results in our DFT code's r²SCAN, shifted by a fit to the scale of our DFT code's r²SCAN+rVV10. Only the shift depends on structures that a learned potential relaxed."]}, "run_times": {"this_property": ["Our DFT code, r²SCAN single point, 2 runs (7 atoms): 4 s (45 k-points) and 6 s (192 k-points) on 4 vCPUs (AMD EPYC).", "Our DFT code, r²SCAN single point with band energies, 3 runs (7 atoms): from 6 s (45 k-points, bands at 30 k-points) to 7 s (108 k-points, bands at 4 k-points) on 4 vCPUs (AMD EPYC), summing to 20 s.", "Our DFT code, HSE06 single point with band energies (7 atoms, 4×4×4 k-mesh, bands at 3 k-points): 37 s on 16 vCPUs (AMD EPYC).", "Our DFT code, r²SCAN DFPT Γ-point phonons, permittivity and Born charges with their ground state (7 atoms, 96 k-points, 7×7×7 k-mesh for the density and further k-points of its own for the field's response): 48 s on 16 vCPUs (AMD EPYC).", "pydefect, finite-size charge corrections, 12 runs: 2 to 3 s each on 4 vCPUs, summing to 26 s.", "Its runs, timed or not, include those on the perfect crystal, and the semilocal search for the defect's structures."]}}